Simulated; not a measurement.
{"formula": "C20H10N4O2", "space_group": "P-1", "property": "relaxed structure and formation energy", "method": {"name": "r²SCAN+rVV10", "program": "dft", "known_error": "On molecular and organic crystals with hydrogen in our tests, none with a Hubbard U, it put 14 formation energies 0.1 eV per atom below their measured enthalpies, and made volumes 5% too small, on average. Its competing phases and elements may have used any of our builds. Put on one zero, their energies agreed within 0.13 meV per atom in nine of ten, but about one magnetic run in fifty ended in another state."}, "notes": ["The hull is built from a list of measured and predicted phases of these elements, in the same method. Most of those were relaxed by a learned potential and then loosely by DFT, which in a few left the potential's cell as it was.", "The formation energy leaves out zero-point energy, which matters with so much hydrogen, and in our tests those of compounds rich in N–H bonds lay 0.06 to 0.19 eV per atom below their measured enthalpies.", "The cohesive energy is relative to free atoms, and not to free molecules.", "An organic compound can lie far above the hull and still keep, since its bonds change only over high barriers.", "The groups are judged by their atoms' distances, and leave out bonds to metals.", "A label such as C1 counts that element's sites, in the structure's order.", "The formation energy is relative to graphite, H₂ molecules, O₂ molecules and N₂ molecules.", "Our list of phases has no other structure of this formula, so none was compared."], "caution": "Some of these results are doubtful; see the notes after them.", "structure": {"cell": {"a": 3.645, "b": 6.622, "c": 14.704, "alpha": 91.37, "beta": 97.24, "gamma": 94.98}, "sites": [["C", "2i", -0.0158, 0.0622, 0.1779], ["C", "2i", 0.0064, 0.3004, 0.3065], ["C", "2i", 0.0448, 0.6553, 0.5996], ["C", "2i", 0.0752, 0.8965, 0.7327], ["C", "2i", 0.0563, 0.5181, 0.456], ["C", "2i", 0.1189, 0.2148, 0.1247], ["C", "2i", 0.1416, 0.4559, 0.2533], ["C", "2i", 0.1929, 0.4124, 0.1628], ["C", "2i", 0.2371, 0.7213, 0.4587], ["C", "2i", 0.3207, 0.5716, 0.1081], ["H", "2i", 0.0788, 0.0897, 0.8518], ["H", "2i", 0.1821, 1.0188, 0.693], ["H", "2i", 0.1683, 0.1841, 0.0549], ["H", "2i", 0.2074, 0.6088, 0.2826], ["H", "2i", 0.345, 0.9357, 0.5701], ["O", "2i", 0.3884, 0.8216, 0.4015], ["N", "2i", 0.2135, 0.7966, 0.5473], ["N", "2i", 0.4214, 0.7019, 0.0637]], "relaxed_in": "r²SCAN+rVV10", "before_relaxation": {"source": "a measured one from the Crystallography Open Database", "space_group": "P-1", "cell": {"a": 3.733, "b": 6.835, "c": 14.8, "alpha": 91.53, "beta": 97.16, "gamma": 97.8}, "sites": [["C", "2i", 0.0042, 0.0733, 0.1812], ["C", "2i", 0.0175, 0.3055, 0.308], ["C", "2i", 0.0409, 0.6514, 0.5988], ["C", "2i", 0.0583, 0.8884, 0.7306], ["C", "2i", 0.0595, 0.518, 0.4569], ["C", "2i", 0.1302, 0.2227, 0.1288], ["C", "2i", 0.1488, 0.4579, 0.2552], ["C", "2i", 0.2034, 0.4167, 0.1658], ["C", "2i", 0.2431, 0.72, 0.4603], ["C", "2i", 0.3282, 0.5749, 0.1107], ["H", "2i", 0.0403, 0.059, 0.8434], ["H", "2i", 0.1531, 0.9933, 0.6958], ["H", "2i", 0.1674, 0.1948, 0.0676], ["H", "2i", 0.2009, 0.5898, 0.2801], ["H", "2i", 0.3088, 0.9228, 0.5695], ["O", "2i", 0.3953, 0.8187, 0.4037], ["N", "2i", 0.2166, 0.7914, 0.5474], ["N", "2i", 0.4272, 0.7018, 0.0671]]}}, "values": {"formation_energy_eV_per_atom": -0.027, "energy_above_hull_meV_per_atom": 253, "cohesive_energy_eV_per_atom": 5.65, "band_gap_eV": 1.32, "gap_is_direct": true, "least_direct_gap_eV": 1.32, "density_g_per_cm3": 1.6, "volume_Å3_per_atom": 9.74, "magnetic_order": "none", "covalent_groups_of_non_metals_per_formula_unit": {"C20H10N4O2": 1}, "dimensions_of_bonding": 0, "is_polar": false, "nearest_neighbours_Å": {"H–N": 1.03, "C–H": 1.08, "C–N": 1.16, "C–O": 1.24, "C–C": 1.38}, "neighbours": {"C1, C4, C6 and C7": "1 H at 1.08 to 1.09 Å and 2 C at 1.38 to 1.40 Å (C–C–C 119 to 121°)", "C2, C5 and C8": "3 C at 1.39 to 1.44 Å", "C3": "1 N at 1.38 Å and 2 C at 1.39 and 1.44 Å", "C9": "1 O at 1.24 Å, 1 N at 1.40 Å and 1 C at 1.44 Å", "C10": "1 N at 1.16 Å and 1 C at 1.42 Å (N–C–C 179°)", "H1, H2, H3 and H4": "1 C at 1.08 to 1.09 Å", "H5": "1 N at 1.03 Å, facing 1 O at 1.82 Å (N–H···O 173°)", "O": "1 C at 1.24 Å", "N1": "1 H at 1.03 Å and 2 C at 1.38 and 1.40 Å (C–N–C 112°)", "N2": "1 C at 1.16 Å"}, "lowest_mixture_of_other_formulas": [{"formula": "C", "share_of_atoms": 0.514}, {"formula": "NH4CH2O2N", "space_group": "Ibam", "share_of_atoms": 0.306, "formation_energy_eV_per_atom": -0.731, "structure_is_from": "the Materials Project"}, {"formula": "NH3", "space_group": "P2_13", "share_of_atoms": 0.111, "formation_energy_eV_per_atom": -0.365, "structure_is_from": "the Materials Project"}, {"formula": "C3H6N6", "space_group": "P2_1/c", "share_of_atoms": 0.069, "formation_energy_eV_per_atom": -0.23}], "energy_above_that_mixture_meV_per_atom": 253}, "measured": ["Measured at 296 K: a = 3.733 Å, b = 6.835 Å, c = 14.800 Å, α = 91.53°, β = 97.16° and γ = 97.80° (Mizuguchi and Matsumoto, Zeitschrift für Kristallographie - New Crystal Structures 215, 195, 2000; COD 8101221). The relaxed volume is 5.5% smaller. In the measured cell, the relaxed fractional coordinates put every atom but H within 0.11 Å of its measured place, and every H within 0.26 Å. A measured place of H is often rough, above all where it was found with X-rays, which hardly see H and put it too near the atom that it is bonded to.", "Measured: volume 10.30 Å³/atom (296 K, diffraction)."], "notes_on_the_results": {"notes": ["DFT reaches this structure both by itself and after a learned potential has taken the relaxation's first steps. No distortion of lower symmetry was looked for, except any that an order of spins or orbitals brings, so the crystal may be unstable against one.", "Its volume ends 5% smaller than in the measured structure from which it began. The calculation leaves out thermal and zero-point expansion.", "The strongest bonds, judged by their lengths, form separate C₂₀H₁₀O₂N₄ groups, and the shortest contact between those is H–O at 1.82 Å. Between atoms other than H it is O–N at 2.84 Å.", "No moments survive from a start with parallel spins.", "The band gap is direct, at the zone-boundary point k = (0.5, 0, −0.5). The valence bands are as high at the zone-boundary point k = (0.5, 0, 0), to within 0.01 eV. Here k is in the reciprocal axes of the conventional cell.", "In our tests on crystals of molecules, so narrow a gap in r²SCAN+rVV10 was typically 25 to 40% narrower than HSE06's, which may itself be too narrow."]}, "run_times": {"relaxation_and_ground_state": ["The learned potential PET-MAD, first guess at the structure, which DFT may not use (36 atoms): 51 s on 4 vCPUs (AMD EPYC).", "r²SCAN+rVV10 single point, 2 runs (36 atoms, 30 k-points, spin-polarised): 7 to 8 s each on 16 vCPUs (AMD EPYC).", "r²SCAN+rVV10 relaxation, 5 runs (36 atoms): from 9 s (32 k-points, 2 steps) to 22 s (120 k-points, 2 steps) on 16 vCPUs (AMD EPYC), summing to 74 s.", "r²SCAN+rVV10 single point with band energies, 3 runs (36 atoms, 32 k-points): from 8 s (bands at 15 k-points) to 16 s (bands at 112 k-points) on 16 vCPUs (AMD EPYC), summing to 36 s.", "Together these used 37 vCPU-minutes."]}}